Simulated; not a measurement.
{"formula": "Cs3RbK2As2", "space_group": "P3m1", "property": "relaxed structure and formation energy", "method": {"name": "r²SCAN+rVV10", "program": "dft"}, "notes": ["A learned potential took the relaxation's first steps, and DFT finished it. No distortion of lower symmetry was looked for, except any that an order of spins or orbitals brings, so the crystal may be unstable against one.", "The hull is built from a list of measured and predicted phases of these elements, in the same method. Most of those were relaxed by a learned potential and then loosely by DFT, which in a few left the potential's cell as it was.", "A label such as Cs1 counts that element's sites, in the structure's order.", "The formation energy is relative to bcc Cs, bcc Rb, bcc K and grey As.", "Our list of phases has no other structure of this formula, so none was compared."], "caution": "Some of these results are doubtful; see the notes after them.", "values": {"formation_energy_eV_per_atom": -0.468, "energy_above_hull_meV_per_atom": 3, "cohesive_energy_eV_per_atom": 1.86, "band_gap_eV": 0.35, "gap_is_direct": false, "least_direct_gap_eV": 0.54, "density_g_per_cm3": 3.51, "volume_Å3_per_atom": 42.09, "magnetic_order": "none", "dimensions_of_bonding": 3, "is_polar": true, "nearest_neighbours_Å": {"K–As": 3.39, "Rb–As": 3.7, "Cs–As": 3.71, "Cs–Rb": 3.74, "Cs–Cs": 3.75}, "neighbours": {"Cs1": "4 As (1 at 3.71 and 3 at 3.86 Å), 1 Cs at 3.75 Å, 3 K at 3.84 Å and 3 Rb at 3.87 Å [CsAs₄ tetrahedron, angles 99 to 119°]", "Cs2": "4 Cs (1 at 3.75 and 3 at 3.90 Å), 4 As (1 at 3.82 and 3 at 3.89 Å) and 3 K at 3.90 Å [CsAs₄ tetrahedron, angles 98 to 119°]", "Cs3": "1 Rb at 3.74 Å, 4 As (1 at 3.84 and 3 at 3.88 Å), 3 K at 3.88 Å and 3 Cs at 3.90 Å [CsAs₄ tetrahedron, angles 98 to 119°]", "Rb": "4 As (1 at 3.70 and 3 at 3.86 Å), 4 Cs (1 at 3.74 and 3 at 3.87 Å) and 3 K at 3.86 Å [RbAs₄ tetrahedron, angles 99 to 119°]", "K1": "3 As at 3.39 Å and 6 Cs (3 at 3.84 and 3 at 3.90 Å)", "K2": "3 As at 3.39 Å, 3 Rb at 3.86 Å and 3 Cs at 3.88 Å", "As1": "3 K at 3.39 Å, 5 Cs (1 at 3.71, 1 at 3.82 and 3 at 3.88 Å) and 3 Rb at 3.86 Å", "As2": "3 K at 3.39 Å, 1 Rb at 3.70 Å and 7 Cs (1 at 3.84, 3 at 3.86 and 3 at 3.89 Å)"}, "lowest_mixture_of_other_formulas": [{"formula": "Cs2KAs", "space_group": "P6_3/mmc", "share_of_atoms": 0.75, "formation_energy_eV_per_atom": -0.478, "structure_is_from": "OQMD"}, {"formula": "Rb2KAs", "space_group": "P6_3/mmc", "share_of_atoms": 0.25, "formation_energy_eV_per_atom": -0.447, "structure_is_from": "OQMD"}], "energy_above_that_mixture_meV_per_atom": 3}, "structure": {"cell": {"a": 5.871, "c": 11.281}, "sites": [["Cs", "1a", 0, 0, 0], ["Cs", "1a", 0, 0, 0.3325], ["Cs", "1b", "1/3", "2/3", 0.5037], ["Rb", "1b", "1/3", "2/3", 0.8351], ["K", "1c", "2/3", "1/3", 0.1609], ["K", "1c", "2/3", "1/3", 0.6717], ["As", "1a", 0, 0, 0.6713], ["As", "1b", "1/3", "2/3", 0.1632]], "relaxed_in": "r²SCAN+rVV10", "before_relaxation": {"source": "a calculated one from the Open Quantum Materials Database", "space_group": "P3m1", "cell": {"a": 5.985, "c": 11.516}, "sites": [["Cs", "1a", 0, 0, 0], ["Cs", "1a", 0, 0, 0.3346], ["Cs", "1b", "1/3", "2/3", 0.5042], ["Rb", "1b", "1/3", "2/3", 0.8363], ["K", "1c", "2/3", "1/3", 0.1662], ["K", "1c", "2/3", "1/3", 0.6718], ["As", "1a", 0, 0, 0.6711], ["As", "1b", "1/3", "2/3", 0.1657]]}}, "notes_on_the_results": {"notes": ["With a gap as narrow as this crystal's, r²SCAN+rVV10 can put the wrong valley lowest, as it does in Ge.", "No moments survive from a start with parallel spins.", "The band gap is indirect, from M to Γ. The least direct gap lies at Γ.", "In r²SCAN+rVV10, a gap as narrow as this crystal's is often half the real one, or less."], "on_the_method": {"known_error": "On compounds with a large volume per atom in our tests, it missed measured formation enthalpies by 0.06 eV per atom and volumes by 1.7% on average. Its competing phases and elements may have used any of our builds. Put on one zero, their energies agreed within 0.13 meV per atom in nine of ten, but about one magnetic run in fifty ended in another state."}}, "run_times": {"relaxation_and_ground_state": ["The learned potential PET-MAD, first guess at the structure, which DFT may not use (8 atoms): 11 s on 4 vCPUs (AMD EPYC).", "r²SCAN+rVV10 single point, 3 runs (8 atoms): from 7 s (75 k-points, light settings) to 15 s (75 k-points, spin-polarised, light settings) on 4 vCPUs (Intel Xeon), summing to 37 s.", "r²SCAN+rVV10 relaxation, 2 runs (8 atoms): 11 s (196 k-points, 2 steps) and 21 s (75 k-points, 6 steps) on 16 vCPUs (Intel Xeon).", "r²SCAN+rVV10 single point with band energies (8 atoms, 81 k-points, bands at 77 k-points): 13 s on 16 vCPUs (Intel Xeon).", "r²SCAN+rVV10 single point with band energies (8 atoms, 81 k-points, bands at 26 k-points): 16 s on 4 vCPUs (Intel Xeon).", "Together these used 16 vCPU-minutes."]}}